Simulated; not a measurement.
{"material": "amorphous SiO₂/largely crystalline HfO₂ with an oxide layer of 75% Sm and 25% Ti", "family": "dipole layers between amorphous silica and largely crystalline hafnia", "design": {"dopant": "Ti", "codopant": "Sm", "share": 75}, "added_cations_1e14_per_cm2": {"Sm": 5.44, "Ti": 1.81}, "method": "Learned potentials made this structure. NEP89 quenched the two films, and PET-MAD relaxed them, and then, with every mass set to 25 u, melted the middle of the stack at 5000 K, held it at 3200 K for 4.5 ps, cooled it to 1400 K in 9 ps and then to 100 K, and relaxed it. r²SCAN in our DFT code at 500 eV (PAW, Γ point, dipole correction) then relaxed it for up to 12 steps, towards 0.12 eV/Å. Atoms tagged 0 stayed where the potentials put them, and those tagged 2 moved as one body. The undoped stacks' and crystalline oxides' values were calculated beforehand in our DFT code, with the same PAW files. A threshold shift is the vacuum step of a blank, which is the same stack with a layer of HfO₂, less this stack's. The learned potential is poor for open 4f shells, so it melted Y in place of Sm, and only the DFT relaxation tells the two apart. There Sm is trivalent, with its 4f electrons held in the core, so their levels are left out of the gap.", "check_against_measurements": "This method missed its check: for six elements, differences between mean shifts were 0.32 V off, where 0.25 was allowed and predicting no change gives 0.44. That supports a large change's direction, and not its size. The other quantities are unchecked. No measured shift was compared for Sm. Measured with Ti alone, in other stacks: about +0.25 V for 1 nm of its oxide (Maeng et al., Applied Physics Letters 96, 082905, 2010).", "limits": "There is no silicon channel, gate metal or fixed charge, and the layer was put at the interface by hand. The potentials have no explicit long-range electrostatics. PET-MAD's energies favour large dipoles more than r²SCAN's do, so it probably exaggerates differences between layers. The slab's free faces can set its gap. The melt's height is fixed by an assumed volume for each oxide, which the added thickness mostly repeats.", "note": "This is one small glass. Its step scatters from glass to glass by 0.6 to 1.2 V, depending on the layer, so only the mean of many is a prediction. A state's shares are as our DFT code divides it among the atoms, and another division would give other shares.", "caution": "Some of these results are doubtful; see the notes after them.", "zero_of_the_shifts": "The blank only adds HfO₂ to HfO₂, which should shift nothing, yet its vacuum step lies 0.26 ± 0.05 V from that of the stack with no layer, for an unknown cause. So the zero of these shifts is unsure by about that much, and those from the blank were mostly more negative than the measured ones.", "threshold_shift_of_all_cells_V": {"mean": -0.375, "standard_error": 0.073, "cells": 128, "mean_from_the_stack_with_no_layer": -0.11}, "r2SCAN": {"vacuum_step_hafnia_less_silica_eV": -1.411, "slab_gap_eV": 3.167, "highest_filled_state_shares": {"Si": 0.03, "O": 0.95, "Hf": 0.0, "Sm": 0.01, "Ti": 0.01}, "lowest_empty_state_shares": {"Si": 0.01, "O": 0.22, "Hf": 0.04, "Sm": 0.01, "Ti": 0.72}, "threshold_shift_V": -0.731, "largest_force_left_eV_per_angstrom": 0.109, "dopants": {"Sm": {"effective_coordination_number": 5.65, "oxygen_bond_angstrom": 2.348, "share_of_its_oxygens_on_Si": 0.54, "share_of_its_oxygens_on_Hf": 0.38}, "Ti": {"effective_coordination_number": 4.11, "oxygen_bond_angstrom": 1.849, "share_of_its_oxygens_on_Si": 0.33, "share_of_its_oxygens_on_Hf": 0.33}}, "Si_O_Si_bridges": 43, "oxygens_on_one_Si": 10, "O_O_bonds": 0}, "structure_from_the_learned_potentials": {"cell_angstrom": [10.5, 10.5, 29.0], "elements": "Si Si O O O Si O Si Si O O Si O O Si O O O O O O Si O O Si Si Si Si O O O Si O O O O Si O Si O O O O O Si O O O Si O O Si O Si O O Si O O O Si O Si O O O O O Si O Si O Hf O Hf O O O O O O O O O Hf Hf Hf Hf O O O O O O O Hf Hf Hf O O O O O Hf Hf O O O O Hf O Hf O O O Hf O Hf Hf O Hf O O Hf O O O O Hf Hf Hf O Hf O O O O O Hf O Hf O O O Sm O Ti Sm O O O O Sm O O O Sm O O Sm O O O Sm Ti", "tags": "110100111011100001001011010000100110001000000011011111000101111100111011111111111121212121222112112221222221222212122122121212212121112121111222111111111111111111111", "positions_angstrom": [[10.285, 4.48, 12.221], [5.753, 7.516, 9.405], [6.332, 1.3, 5.064], [4.894, 7.089, 15.11], [5.314, 8.679, 8.272], [4.929, 1.329, 5.918], [3.075, 0.708, 12.181], [7.868, 4.089, 10.438], [0.235, 9.796, 11.481], [9.841, 3.925, 6.791], [7.51, 2.793, 11.369], [0.328, 7.483, 12.877], [0.923, 3.545, 11.497], [1.359, 10.039, 5.311], [8.41, 9.022, 7.258], [3.289, 8.158, 5.491], [5.456, 6.79, 6.287], [6.629, 5.106, 10.849], [3.045, 9.826, 7.504], [9.927, 9.384, 6.829], [4.436, 6.638, 9.861], [8.284, 3.799, 7.253], [2.699, 2.303, 10.082], [0.72, 8.211, 11.492], [10.483, 0.13, 5.956], [7.882, 7.678, 13.749], [7.74, 1.018, 5.838], [6.879, 6.454, 6.982], [4.402, 2.863, 5.998], [0.426, 1.409, 6.826], [0.515, 10.319, 12.954], [3.821, 6.833, 6.27], [3.861, 0.31, 5.228], [4.982, 2.36, 12.282], [6.471, 4.209, 13.356], [8.003, 7.577, 6.653], [0.567, 2.962, 7.217], [3.082, 6.84, 7.748], [1.583, 3.486, 10.003], [7.867, 2.301, 6.825], [8.279, 9.181, 8.85], [9.19, 0.723, 5.085], [6.716, 6.516, 8.601], [3.444, 5.372, 5.644], [4.472, 10.071, 8.277], [1.948, 3.514, 6.643], [1.273, 7.849, 14.146], [3.945, 10.485, 9.809], [2.856, 9.693, 5.873], [7.711, 6.232, 13.04], [6.866, 1.58, 13.808], [3.398, 5.766, 8.939], [6.68, 8.154, 10.587], [6.391, 5.538, 12.376], [8.104, 3.951, 8.845], [0.556, 2.949, 8.836], [3.469, 4.04, 6.593], [0.45, 5.904, 12.62], [7.447, 10.14, 6.62], [9.352, 8.095, 13.337], [6.515, 2.688, 12.681], [1.214, 0.066, 10.39], [5.035, 7.751, 13.682], [4.029, 8.919, 13.267], [3.98, 4.497, 8.098], [5.157, 0.792, 7.452], [2.193, 5.01, 9.748], [6.719, 0.146, 10.766], [2.682, 0.753, 10.591], [7.414, 4.981, 6.557], [7.73, 9.498, 10.343], [9.143, 9.743, 11.112], [7.755, 6.398, 19.697], [7.252, 7.567, 18.05], [7.798, 1.123, 19.854], [4.469, 5.038, 18.101], [9.617, 0.229, 20.125], [7.732, 2.328, 18.236], [9.574, 8.85, 16.756], [1.146, 10.283, 18.788], [6.083, 5.322, 20.004], [0.624, 2.757, 18.203], [2.507, 9.57, 23.927], [6.053, 7.868, 20.278], [2.505, 2.886, 22.402], [0.83, 7.228, 16.072], [6.004, 8.135, 22.407], [9.85, 9.224, 18.809], [4.255, 6.731, 21.921], [6.007, 2.703, 20.235], [9.506, 9.566, 23.932], [7.754, 9.253, 22.115], [2.504, 1.51, 23.874], [9.445, 7.845, 20.204], [4.932, 2.158, 17.915], [4.257, 0.22, 23.499], [2.589, 8.892, 18.277], [9.329, 3.651, 18.333], [2.505, 6.76, 23.877], [0.755, 9.253, 22.112], [0.758, 6.732, 21.92], [4.247, 1.03, 14.645], [0.755, 4.003, 22.109], [6.005, 2.887, 22.402], [7.756, 0.219, 23.5], [2.503, 4.318, 23.928], [7.753, 6.733, 21.921], [2.501, 5.308, 19.915], [4.254, 1.482, 21.918], [7.756, 5.47, 23.5], [0.758, 1.481, 21.916], [9.505, 2.886, 22.401], [9.439, 2.681, 20.243], [6.006, 4.314, 23.931], [7.907, 9.898, 18.571], [4.255, 5.47, 23.503], [7.756, 1.482, 21.917], [5.824, 9.163, 18.741], [0.756, 5.469, 23.499], [9.506, 6.757, 23.875], [0.738, 1.563, 19.76], [4.256, 4.004, 22.114], [4.299, 7.731, 18.28], [9.505, 8.136, 22.406], [3.991, 10.262, 18.679], [4.258, 9.256, 22.11], [9.505, 1.506, 23.87], [0.822, 7.564, 18.221], [2.506, 8.136, 22.405], [4.401, 1.467, 19.735], [0.756, 0.22, 23.498], [6.004, 0.152, 20.097], [4.25, 6.298, 19.75], [9.421, 3.487, 16.323], [6.005, 9.564, 23.936], [2.022, 5.664, 16.235], [9.506, 4.316, 23.929], [2.584, 2.247, 20.236], [6.067, 3.864, 18.384], [2.468, 7.924, 20.227], [0.912, 6.377, 19.909], [6.006, 1.504, 23.869], [7.756, 4.004, 22.112], [6.002, 6.755, 23.877], [2.186, 10.008, 14.218], [6.545, 8.588, 13.439], [7.75, 8.624, 16.677], [0.828, 3.847, 15.297], [6.337, 9.815, 16.612], [5.131, 6.497, 12.601], [2.156, 8.949, 16.339], [9.208, 4.744, 11.045], [8.129, 4.798, 15.229], [9.696, 5.347, 19.552], [9.989, 5.928, 15.529], [7.746, 5.022, 18.065], [5.927, 1.537, 15.96], [6.151, 3.835, 16.192], [1.725, 1.864, 14.427], [4.189, 5.266, 15.945], [7.726, 7.34, 15.327], [3.317, 3.907, 14.444], [9.759, 3.881, 13.622], [5.325, 0.096, 12.395], [3.309, 2.288, 13.675]]}, "structure_after_r2SCAN": {"cell_angstrom": [10.5, 10.5, 29.0], "elements": "Si Si O O O Si O Si Si O O Si O O Si O O O O O O Si O O Si Si Si Si O O O Si O O O O Si O Si O O O O O Si O O O Si O O Si O Si O O Si O O O Si O Si O O O O O Si O Si O Hf O Hf O O O O O O O O O Hf Hf Hf Hf O O O O O O O Hf Hf Hf O O O O O Hf Hf O O O O Hf O Hf O O O Hf O Hf Hf O Hf O O Hf O O O O Hf Hf Hf O Hf O O O O O Hf O Hf O O O Sm O Ti Sm O O O O Sm O O O Sm O O Sm O O O Sm Ti", "tags": "110100111011100001001011010000100110001000000011011111000101111100111011111111111121212121222112112221222221222212122122121212212121112121111222111111111111111111111", "positions_angstrom": [[10.369, 4.471, 12.156], [5.76, 7.53, 9.404], [6.332, 1.3, 5.064], [5.185, 7.07, 15.156], [5.314, 8.679, 8.272], [4.929, 1.329, 5.918], [3.162, 0.682, 12.138], [7.948, 4.091, 10.426], [0.293, 9.787, 11.488], [9.841, 3.925, 6.791], [7.677, 2.77, 11.332], [0.481, 7.439, 12.819], [0.972, 3.493, 11.458], [1.359, 10.039, 5.311], [8.41, 9.022, 7.258], [3.289, 8.158, 5.491], [5.456, 6.79, 6.287], [6.675, 5.05, 10.847], [3.045, 9.826, 7.504], [9.927, 9.384, 6.829], [4.453, 6.636, 9.866], [8.284, 3.799, 7.253], [2.75, 2.295, 10.029], [0.865, 8.228, 11.465], [10.483, 0.13, 5.956], [8.037, 7.583, 13.686], [7.74, 1.018, 5.838], [6.879, 6.454, 6.982], [4.402, 2.863, 5.998], [0.426, 1.409, 6.826], [0.554, 10.302, 12.963], [3.821, 6.833, 6.27], [3.861, 0.31, 5.228], [5.15, 2.281, 12.218], [6.583, 4.104, 13.347], [8.003, 7.577, 6.653], [0.567, 2.962, 7.217], [3.082, 6.84, 7.748], [1.62, 3.468, 9.97], [7.867, 2.301, 6.825], [8.279, 9.181, 8.85], [9.19, 0.723, 5.085], [6.716, 6.516, 8.601], [3.444, 5.372, 5.644], [4.472, 10.071, 8.277], [1.948, 3.514, 6.643], [1.415, 7.765, 14.103], [3.978, 10.465, 9.814], [2.856, 9.693, 5.873], [7.814, 6.149, 12.985], [7.097, 1.468, 13.68], [3.408, 5.77, 8.939], [6.647, 8.23, 10.598], [6.479, 5.439, 12.389], [8.104, 3.951, 8.845], [0.556, 2.949, 8.836], [3.469, 4.04, 6.593], [0.606, 5.865, 12.532], [7.447, 10.14, 6.62], [9.489, 8.003, 13.236], [6.687, 2.604, 12.622], [1.239, 0.096, 10.389], [5.196, 7.67, 13.697], [4.149, 8.783, 13.253], [3.98, 4.497, 8.098], [5.157, 0.792, 7.452], [2.204, 5.003, 9.739], [6.855, 0.244, 10.617], [2.713, 0.758, 10.573], [7.414, 4.981, 6.557], [7.794, 9.518, 10.323], [9.202, 9.677, 11.112], [8.243, 6.133, 19.637], [7.767, 7.315, 17.984], [8.302, 0.862, 19.788], [4.911, 4.772, 18.106], [10.132, -0.016, 20.076], [8.194, 2.071, 18.178], [10.081, 8.649, 16.709], [1.67, 10.039, 18.748], [6.578, 5.061, 19.964], [1.075, 2.483, 18.103], [3.029, 9.282, 23.862], [6.578, 7.594, 20.212], [3.026, 2.597, 22.337], [1.179, 7.106, 16.046], [6.526, 7.846, 22.342], [10.366, 8.983, 18.783], [4.777, 6.443, 21.856], [6.508, 2.42, 20.183], [10.028, 9.278, 23.867], [8.276, 8.965, 22.05], [3.026, 1.221, 23.809], [9.953, 7.587, 20.156], [5.337, 1.931, 17.899], [4.779, -0.068, 23.434], [3.085, 8.631, 18.21], [9.785, 3.391, 18.259], [3.027, 6.472, 23.812], [1.277, 8.965, 22.047], [1.28, 6.444, 21.856], [4.486, 0.904, 14.564], [1.277, 3.715, 22.044], [6.527, 2.598, 22.337], [8.278, -0.069, 23.435], [3.025, 4.03, 23.863], [8.275, 6.445, 21.856], [2.982, 5.046, 19.87], [4.776, 1.194, 21.853], [8.277, 5.181, 23.436], [1.279, 1.193, 21.851], [10.027, 2.597, 22.336], [9.936, 2.425, 20.176], [6.528, 4.026, 23.866], [8.426, 9.649, 18.516], [4.777, 5.181, 23.438], [8.278, 1.193, 21.852], [6.31, 8.898, 18.69], [1.278, 5.181, 23.434], [10.028, 6.468, 23.81], [1.242, 1.322, 19.677], [4.777, 3.716, 22.049], [4.799, 7.461, 18.211], [10.027, 7.847, 22.341], [4.49, 9.987, 18.633], [4.78, 8.968, 22.045], [10.027, 1.217, 23.805], [1.297, 7.355, 18.196], [3.028, 7.848, 22.34], [4.893, 1.181, 19.691], [1.278, -0.068, 23.433], [6.516, -0.119, 20.03], [4.731, 6.044, 19.707], [9.784, 3.284, 16.265], [6.526, 9.275, 23.871], [2.374, 5.535, 16.208], [10.028, 4.028, 23.864], [3.084, 1.984, 20.178], [6.514, 3.609, 18.354], [2.992, 7.644, 20.163], [1.402, 6.114, 19.844], [6.528, 1.216, 23.804], [8.278, 3.716, 22.047], [6.524, 6.467, 23.812], [2.338, 9.956, 14.232], [6.698, 8.494, 13.412], [8.246, 8.432, 16.661], [1.161, 3.775, 15.181], [6.794, 9.574, 16.622], [5.22, 6.386, 12.651], [2.581, 8.75, 16.302], [9.286, 4.785, 10.994], [8.401, 4.676, 15.236], [10.19, 5.093, 19.467], [10.316, 5.826, 15.558], [8.195, 4.771, 18.007], [6.284, 1.286, 15.88], [6.516, 3.597, 16.19], [1.98, 1.787, 14.352], [4.562, 5.12, 15.922], [8.022, 7.236, 15.265], [3.607, 3.816, 14.335], [9.872, 3.86, 13.551], [5.426, -0.042, 12.24], [3.579, 2.193, 13.61]]}, "notes_on_the_results": {"known_limit": "Where our DFT code holds a lanthanide's 4f shell in the core, it uses pslibrary's PAW files with an added f projector. That projector was set by agreement with VASP, so a repeat in VASP isn't wholly independent. "}, "run_times": ["melt and quench of 2 cells with the learned potential PET-MAD, 64 runs (165 atoms): 2,816 to 5,030 s each on 4 vCPUs (AMD EPYC, Intel Xeon).", "r²SCAN relaxation in our DFT code, 128 runs (165 atoms): 167 to 1,316 s each on 16 vCPUs (AMD EPYC, Intel Xeon).", "HSE06 single point in our DFT code, 4 runs (165 atoms): 504 to 948 s each on 16 vCPUs (AMD EPYC, Intel Xeon)."]}